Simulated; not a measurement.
{"material": "Al(001) on VB(111) (CrB structure)", "family": "metal films on borides", "design": {"metal": "Al(001)", "substrate": "VB(111)"}, "interface": "Al(001) on VB(111) (CrB structure)", "metal_structure": "fcc", "model": "A clean film on a clean face, at 0 K. It is strained to a common cell with at least six of its atoms to a layer, and never to a smaller one or a multiple of that, even where the two lattices match, so it usually meets the face at many different sites. The work of adhesion is the work to part them, or twice the metal's surface energy if that is less. The contact angle follows from it by the Young–Dupré equation.", "method": "r²SCAN+rVV10 with PAW at 450 eV, in the DFT code. The learned potential PET-MAD searched for the face's reconstruction and the film's placing, and DFT relaxed the lowest that it found, with the ceramic's lower half held and the film's outer layers rigid. There is no dipole correction. Each material's crystal and surface energy, and an insulator's band edges, were calculated once beforehand, and aren't among this design's timed runs.", "check_against_measurements": {"summary": "The work of adhesion was compared with published wetting, mostly read at second hand (Samsonov 1973, Passerone 2006 and 2007, and others). Nearly all is of liquid drops, whose works were divided by 0.78, the median ratio of the liquids' measured tensions to the calculated surface energies. On 18 pairs, changes were 1.21 J/m² off, against 1.36 for predicting none. All 18 were calculated to wet fully, though 13 were measured at over 90°, perhaps on oxidised faces. Each value is then twice the metal's surface energy, whatever the substrate. With one disputed pair, Cu on TiB₂, the method is no better than predicting no change. The height is unchecked. Those pairs are all on TiB₂, ZrB₂ and HfB₂, so the other borides are unchecked, as are films of Sb, Bi and compounds.", "properties": {"work of adhesion": {"bar": "missed, with an error in a change of 1.21 J/m² where at most 0.45 was allowed, and 55% of signs right where 80% were needed", "least_change_taken_as_resolved": "1.3 J/m²"}}}, "caution": "Some of these results are doubtful; see the notes after them.", "work_of_adhesion_J_per_m2": 2.39, "work_to_part_J_per_m2": 3.32, "work_to_part_before_sides_relax_J_per_m2": 3.85, "work_to_part_by_PET_MAD_J_per_m2": 3.09, "given_back_as_sides_relax_J_per_m2": {"film": 0.39, "ceramic": 0.14}, "contact_angle_degrees": 0, "metal_surface_energy_J_per_m2": 1.2, "ceramic_surface_energy_mean_of_both_faces_J_per_m2": 3.82, "first_layer_above_highest_ceramic_atom_angstrom": 1.65, "first_layer_to_nearest_ceramic_atom": {"Al–B": {"least_angstrom": 2.13, "mean_angstrom": 2.24, "film_atoms": 9, "film_atoms_near_the_least": 9, "near_means_within_angstrom": 0.35}, "Al–V": {"least_angstrom": 2.54, "mean_angstrom": 2.64, "film_atoms": 9, "film_atoms_near_the_least": 9, "near_means_within_angstrom": 0.35}}, "in_the_top_angstrom_of_a_cell_of_the_bare_face": "2 B and 2 V", "area_angstrom2": 69.9, "film_principal_strains": [0.0292, -0.0514], "angle_as_laid_between_film_shortest_in_plane_bond_and_face_shortest_repeat_degrees": 0.0, "k_mesh": [3, 3, 1], "crystals": ["VB is indexed in Cmcm, with a = 3.025 Å, b = 7.993 Å, c = 2.954 Å, as DFT relaxed it. It started from the Crystallography Open Database's entry 2107291, which PET-MAD relaxed first."], "structure_relaxed_by_PET_MAD": {"cell_angstrom": [[2.141, 8.181, 0.0], [-8.547, 0.0, 0.0], [0.0, 0.0, 27.928]], "elements": ["B", "B", "B", "B", "V", "V", "V", "V", "V", "V", "V", "V", "B", "B", "B", "B", "B", "B", "B", "B", "V", "V", "V", "V", "V", "V", "V", "V", "B", "B", "B", "B", "B", "B", "B", "B", "V", "V", "V", "V", "V", "V", "V", "V", "B", "B", "B", "B", "B", "B", "B", "B", "V", "V", "V", "V", "V", "V", "V", "V", "B", "B", "B", "B", "B", "B", "B", "B", "V", "V", "V", "V", "V", "V", "V", "V", "B", "B", "B", "B", "Al", "Al", "Al", "Al", "Al", "Al", "Al", "Al", "Al", "Al", "Al", "Al", "Al", "Al", "Al", "Al", "Al", "Al", "Al", "Al", "Al", "Al", "Al", "Al", "Al", "Al", "Al", "Al", "Al", "Al", "Al", "Al", "Al", "Al", "Al", "Al"], "positions_angstrom": [[-3.172, 3.619, 5.5], [-7.445, 3.619, 5.5], [-2.101, 7.709, 5.5], [-6.375, 7.709, 5.5], [-0.024, 1.686, 5.672], [-4.297, 1.686, 5.672], [1.047, 5.777, 5.672], [-3.226, 5.777, 5.672], [-2.092, 0.062, 6.098], [-6.365, 0.062, 6.098], [-1.021, 4.152, 6.098], [-5.295, 4.152, 6.098], [-2.204, 2.276, 6.079], [-6.477, 2.276, 6.079], [-1.133, 6.367, 6.079], [-5.407, 6.367, 6.079], [-3.124, 1.46, 7.49], [-7.398, 1.46, 7.49], [-2.054, 5.551, 7.49], [-6.327, 5.551, 7.49], [-3.235, 3.667, 7.68], [-7.508, 3.667, 7.68], [-2.164, 7.758, 7.68], [-6.438, 7.758, 7.68], [-1.03, 2.022, 8.067], [-5.303, 2.022, 8.067], [0.041, 6.113, 8.067], [-4.232, 6.113, 8.067], [-2.199, 0.146, 8.267], [-6.472, 0.146, 8.267], [-1.128, 4.237, 8.267], [-5.402, 4.237, 8.267], [-2.066, 3.414, 9.541], [-6.34, 3.414, 9.541], [-0.996, 7.505, 9.541], [-5.269, 7.505, 9.541], [-3.236, 1.535, 9.714], [-7.51, 1.535, 9.714], [-2.166, 5.626, 9.714], [-6.439, 5.626, 9.714], [0.042, 3.983, 10.126], [-4.23, 3.98, 10.14], [1.111, 8.077, 10.126], [-3.161, 8.075, 10.141], [-1.129, 2.102, 10.295], [-5.396, 2.096, 10.312], [-0.061, 6.192, 10.29], [-4.329, 6.188, 10.304], [-2.069, 1.284, 11.589], [-6.336, 1.279, 11.618], [-0.997, 5.374, 11.585], [-5.264, 5.367, 11.605], [-2.158, 3.487, 11.77], [-6.42, 3.484, 11.782], [-1.095, 7.581, 11.766], [-5.359, 7.577, 11.777], [0.048, 1.843, 12.164], [-4.225, 1.839, 12.217], [1.115, 5.94, 12.145], [-3.159, 5.934, 12.184], [-0.051, 4.06, 12.329], [-4.317, 4.05, 12.372], [1.012, 8.152, 12.33], [-3.258, 8.149, 12.374], [-0.958, 3.23, 13.613], [-5.226, 3.212, 13.672], [0.083, 7.33, 13.612], [-4.191, 7.305, 13.657], [-2.148, 1.343, 13.811], [-6.427, 1.326, 13.898], [-1.083, 5.439, 13.801], [-5.378, 5.417, 13.852], [-3.116, 3.802, 14.24], [-7.397, 3.792, 14.146], [-2.093, 7.872, 14.24], [-6.37, 7.876, 14.172], [-0.014, 1.926, 14.323], [-4.284, 1.913, 14.469], [1.021, 6.023, 14.263], [-3.251, 5.996, 14.361], [-7.224, 11.823, 15.767], [-5.823, 9.496, 16.275], [-11.666, 9.052, 16.415], [-8.474, 7.65, 15.817], [-4.596, 6.93, 15.901], [-10.62, 5.948, 16.192], [-7.059, 5.372, 16.204], [-3.056, 11.735, 15.888], [-9.276, 10.269, 16.258], [-6.922, 11.61, 18.4], [-4.312, 10.82, 18.282], [-1.754, 9.847, 18.567], [-7.696, 8.926, 18.288], [-5.054, 8.061, 18.43], [-2.491, 7.138, 18.492], [-8.422, 6.235, 18.326], [-5.684, 5.334, 18.425], [-3.127, 4.368, 18.233], [-6.012, 9.874, 20.434], [-3.401, 8.965, 20.434], [-9.337, 8.056, 20.434], [-6.726, 7.147, 20.434], [-4.115, 6.238, 20.434], [-10.05, 5.329, 20.434], [-7.44, 4.42, 20.434], [-2.687, 11.692, 20.434], [-8.623, 10.783, 20.434], [-6.96, 11.692, 22.428], [-4.35, 10.783, 22.428], [-1.739, 9.874, 22.428], [-7.674, 8.965, 22.428], [-5.063, 8.056, 22.428], [-2.452, 7.147, 22.428], [-8.388, 6.238, 22.428], [-5.777, 5.329, 22.428], [-3.166, 4.42, 22.428]]}, "structure_relaxed_by_DFT": {"cell_angstrom": [[2.141, 8.181, 0.0], [-8.547, 0.0, 0.0], [0.0, 0.0, 27.928]], "elements": ["B", "B", "B", "B", "V", "V", "V", "V", "V", "V", "V", "V", "B", "B", "B", "B", "B", "B", "B", "B", "V", "V", "V", "V", "V", "V", "V", "V", "B", "B", "B", "B", "B", "B", "B", "B", "V", "V", "V", "V", "V", "V", "V", "V", "B", "B", "B", "B", "B", "B", "B", "B", "V", "V", "V", "V", "V", "V", "V", "V", "B", "B", "B", "B", "B", "B", "B", "B", "V", "V", "V", "V", "V", "V", "V", "V", "B", "B", "B", "B", "Al", "Al", "Al", "Al", "Al", "Al", "Al", "Al", "Al", "Al", "Al", "Al", "Al", "Al", "Al", "Al", "Al", "Al", "Al", "Al", "Al", "Al", "Al", "Al", "Al", "Al", "Al", "Al", "Al", "Al", "Al", "Al", "Al", "Al", "Al", "Al"], "positions_angstrom": [[-3.172, 3.619, 5.5], [-7.445, 3.619, 5.5], [-2.101, 7.709, 5.5], [-6.375, 7.709, 5.5], [-0.024, 1.686, 5.672], [-4.297, 1.686, 5.672], [1.047, 5.777, 5.672], [-3.226, 5.777, 5.672], [-2.092, 0.062, 6.098], [-6.365, 0.062, 6.098], [-1.021, 4.152, 6.098], [-5.295, 4.152, 6.098], [-2.204, 2.276, 6.079], [-6.477, 2.276, 6.079], [-1.133, 6.367, 6.079], [-5.407, 6.367, 6.079], [-3.124, 1.46, 7.49], [-7.398, 1.46, 7.49], [-2.054, 5.551, 7.49], [-6.327, 5.551, 7.49], [-3.235, 3.667, 7.68], [-7.508, 3.667, 7.68], [-2.164, 7.758, 7.68], [-6.438, 7.758, 7.68], [-1.03, 2.022, 8.067], [-5.303, 2.022, 8.067], [0.041, 6.113, 8.067], [-4.232, 6.113, 8.067], [-2.199, 0.146, 8.267], [-6.472, 0.146, 8.267], [-1.128, 4.237, 8.267], [-5.402, 4.237, 8.267], [-2.066, 3.414, 9.541], [-6.34, 3.414, 9.541], [-0.996, 7.505, 9.541], [-5.269, 7.505, 9.541], [-3.236, 1.535, 9.714], [-7.51, 1.535, 9.714], [-2.166, 5.626, 9.714], [-6.439, 5.626, 9.714], [0.043, 3.988, 10.112], [-4.228, 3.984, 10.126], [1.114, 8.077, 10.113], [-3.157, 8.078, 10.128], [-1.131, 2.104, 10.29], [-5.396, 2.1, 10.306], [-0.06, 6.197, 10.291], [-4.327, 6.193, 10.3], [-2.06, 1.282, 11.583], [-6.328, 1.277, 11.607], [-0.99, 5.376, 11.585], [-5.257, 5.366, 11.591], [-2.158, 3.493, 11.764], [-6.42, 3.484, 11.771], [-1.088, 7.579, 11.772], [-5.35, 7.576, 11.776], [0.058, 1.851, 12.129], [-4.22, 1.847, 12.184], [1.124, 5.944, 12.138], [-3.15, 5.941, 12.166], [-0.044, 4.065, 12.302], [-4.311, 4.051, 12.346], [1.025, 8.152, 12.311], [-3.245, 8.15, 12.36], [-0.952, 3.229, 13.581], [-5.232, 3.222, 13.667], [0.117, 7.328, 13.627], [-4.163, 7.314, 13.683], [-2.123, 1.348, 13.794], [-6.413, 1.328, 13.86], [-1.043, 5.432, 13.808], [-5.351, 5.418, 13.8], [-3.122, 3.801, 14.193], [-7.394, 3.782, 14.106], [-2.048, 7.884, 14.206], [-6.326, 7.884, 14.112], [0.008, 1.923, 14.28], [-4.289, 1.916, 14.414], [1.09, 6.03, 14.305], [-3.211, 6.001, 14.343], [-7.337, 11.697, 15.717], [-5.844, 9.449, 16.232], [-11.733, 8.97, 16.361], [-8.36, 7.637, 15.825], [-4.68, 6.75, 15.952], [-10.539, 5.971, 16.175], [-7.383, 5.1, 16.273], [-3.103, 11.757, 15.876], [-9.358, 10.167, 16.197], [-6.947, 11.728, 18.336], [-4.373, 10.805, 18.252], [-1.808, 9.857, 18.508], [-7.716, 9.006, 18.269], [-5.106, 8.06, 18.385], [-2.546, 7.136, 18.421], [-8.449, 6.321, 18.332], [-5.712, 5.334, 18.314], [-3.178, 4.349, 18.075], [-6.048, 9.887, 20.377], [-3.437, 8.978, 20.377], [-9.372, 8.069, 20.377], [-6.762, 7.16, 20.377], [-4.15, 6.251, 20.377], [-10.086, 5.342, 20.377], [-7.475, 4.433, 20.377], [-2.723, 11.705, 20.377], [-8.659, 10.796, 20.377], [-6.996, 11.705, 22.371], [-4.385, 10.796, 22.371], [-1.774, 9.887, 22.371], [-7.71, 8.978, 22.371], [-5.099, 8.069, 22.371], [-2.488, 7.16, 22.371], [-8.424, 6.251, 22.371], [-5.813, 5.342, 22.371], [-3.202, 4.433, 22.371]]}, "work_of_adhesion_is_capped": "The calculated work to part is larger than the metal's own work of cohesion, so the work of adhesion is the latter. The work to part is the interface's, and a margin of under about 0.1 J/m² doesn't settle which would break first.", "notes_on_the_results": {"warnings": ["The first layer's atoms have moved sideways against one another by 1.0 Å in rms, so that layer has turned or rearranged under the rest of the film, and the results are for that structure. In PET-MAD this placing takes 3.09 J/m² to part, against a median of 3.09 for all 16."]}, "run_times": ["search of a film's placings with PET-MAD (116 atoms): 159 s on 16 vCPUs (AMD EPYC).", "r²SCAN+rVV10 relaxation of a slab, 5 runs (36 to 116 atoms): 45 to 455 s each on 16 vCPUs (AMD EPYC, Intel Xeon)."]}